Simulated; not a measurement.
{"formula": "Ba3Sn2O7", "space_group": "Cmmm", "property": "band gap under pressure", "method": {"name": "r²SCAN+rVV10, from cells of slightly less and more volume with the shape and atoms relaxed, at 0 K", "program": "dft", "known_error": "In our tests of r²SCAN on nine mostly stiff crystals without moments, the gap's dE/d ln V was on average 1.0 eV from the measured one and its dE/dP 7 meV per GPa, though a soft crystal's error per GPa can be many times that."}, "notes": ["The slopes leave out spin–orbit coupling, which can change them.", "The remaining notes are on the crystal's structure and ground state.", "The gap in r²SCAN+rVV10 is typically 20 to 30% too narrow, by our tests."], "caution": "Some of these results are doubtful; see the notes after them.", "values": {"gap_slope_with_pressure_meV_per_GPa": null, "gap_slope_with_log_volume_eV": null, "least_direct_gap_slope_with_log_volume_eV": -3.65, "hydrostatic_bulk_modulus_GPa": 69.7}, "structure": {"cell": {"a": 4.158, "b": 21.885, "c": 4.052}, "sites": [["Ba", "2a", 0, 0, 0], ["Ba", "4i", 0, 0.1825, 0], ["Sn", "4j", 0, 0.4049, 0.5], ["O", "2c", 0.5, 0, 0.5], ["O", "4i", 0, 0.4058, 0], ["O", "4j", 0, 0.0937, 0.5], ["O", "4j", 0, 0.3114, 0.5]], "relaxed_in": "r²SCAN+rVV10", "starting_structure": "a calculated one from the Alexandria database"}, "ground_state": {"method": "r²SCAN+rVV10", "program": "dft", "energy_above_hull_meV_per_atom": 81, "band_gap_eV": 2.59, "band_gap_with_spin_orbit_eV": 2.59, "magnetic_order": "none"}, "notes_on_the_results": {"notes": ["With 2% less and more volume (steps of 0.02 in ln V), and the shape and atoms relaxed, the pressure changes by +1.61 and −1.18 GPa, which is a bulk modulus of 69.7 GPa. Each 1% of volume changes a by 0.06%, b by 0.72% and c by 0.22%.", "The r²SCAN+rVV10 gap changes by +87 meV when squeezed and by −78 meV when stretched. Those make no single slope. The squeezed side alone gives a dE/d ln V of −4.34 eV and the stretched side −3.91, and neither counts as a result.", "The least direct gap changes by +76 meV when squeezed and by −70 meV when stretched, so its dE/d ln V is −3.65 eV and its dE/dP is 52.3 meV per GPa.", "A small strain leads to a lower energy, so the structure may be unstable, and these results are for it with its symmetry kept.", "The remaining notes are on the crystal's structure and ground state.", "The crystal lies 81 meV per atom above another structure of this formula, one from the Materials Project in space group I4/mmm."]}, "run_times": {"this_property": ["r²SCAN+rVV10 relaxation in a fixed cell, 8 runs (12 atoms, 243 k-points): from 9 s (1 step) to 21 s (6 steps) on 16 vCPUs, summing to 1.9 min.", "r²SCAN+rVV10 single point with band energies, 3 runs (12 atoms, bands at 40 k-points): from 11 s (42 k-points) to 12 s (60 k-points) on 4 vCPUs (AMD EPYC), summing to 35 s.", "Together these used 32 vCPU-minutes."]}}